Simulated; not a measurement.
{"formula": "Sr2GaSiP", "space_group": "P2_1/m", "property": "relaxed structure and formation energy", "method": {"name": "r²SCAN+rVV10", "program": "dft"}, "notes": ["A learned potential took the relaxation's first steps, and DFT finished it. No distortion of lower symmetry was looked for, except any that an order of spins or orbitals brings, so the crystal may be unstable against one.", "The hull is built from a list of measured and predicted phases of these elements, in the same method. Most of those were relaxed by a learned potential and then loosely by DFT, which in a few left the potential's cell as it was.", "A label such as Sr1 counts that element's sites, in the structure's order.", "Our list of phases has no other structure of this formula, so none was compared."], "caution": "Some of these results are doubtful; see the notes after them.", "structure": {"cell": {"a": 7.446, "b": 4.199, "c": 9.317, "beta": 107.5}, "sites": [["Sr", "2e", 0.1842, 0.25, 0.4029], ["Sr", "2e", 0.231, 0.25, 0.964], ["Ga", "2e", 0.5024, 0.25, 0.7344], ["Si", "2e", 0.68, 0.25, 0.3004], ["P", "2e", 0.823, 0.25, 0.8232]], "relaxed_in": "r²SCAN+rVV10", "before_relaxation": {"source": "a calculated one from the Alexandria database", "space_group": "P2_1/m", "cell": {"a": 7.513, "b": 4.229, "c": 9.389, "beta": 107.61}, "sites": [["Sr", "2e", 0.1827, 0.25, 0.4017], ["Sr", "2e", 0.2298, 0.25, 0.9647], ["Ga", "2e", 0.5002, 0.25, 0.7339], ["Si", "2e", 0.6839, 0.25, 0.3011], ["P", "2e", 0.8225, 0.25, 0.823]]}}, "values": {"formation_energy_eV_per_atom": -0.781, "energy_above_hull_meV_per_atom": 102, "cohesive_energy_eV_per_atom": 3.84, "band_gap_eV": 0.13, "gap_is_direct": false, "least_direct_gap_eV": 0.65, "density_g_per_cm3": 3.63, "volume_Å3_per_atom": 27.78, "magnetic_order": "none", "dimensions_of_bonding": 3, "is_polar": false, "nearest_neighbours_Å": {"Ga–P": 2.28, "Ga–Si": 2.47, "Sr–P": 2.92}, "neighbours": {"Sr1": "2 P at 2.96 Å (90° apart), 1 Ga at 3.28 Å and 3 Si (2 at 3.38 and 1 at 3.59 Å) [1 more Si at 4.08 Å]", "Sr2": "3 P (1 at 2.92 and 2 at 3.00 Å), 1 Ga at 3.35 Å and 2 Si at 3.45 Å [1 more Si at 3.83 Å]", "Ga": "1 P at 2.28 Å and 2 Si at 2.47 Å", "Si": "2 Ga at 2.47 Å (117° apart) and 5 Sr (2 at 3.38, 2 at 3.45 and 1 at 3.59 Å) [1 more Sr at 3.83 Å]", "P": "1 Ga at 2.28 Å and 5 Sr (1 at 2.92, 2 at 2.96 and 2 at 3.00 Å) [PGaSr₅ octahedron, angles 85 to 97°]"}, "lowest_mixture_of_other_formulas": [{"formula": "SrGaSi", "space_group": "P-6m2", "share_of_atoms": 0.42, "formation_energy_eV_per_atom": -0.568, "structure_is_from": "the Materials Project"}, {"formula": "Sr4SiP4", "space_group": "P-43n", "share_of_atoms": 0.36, "formation_energy_eV_per_atom": -1.232, "structure_is_from": "the Materials Project"}, {"formula": "Sr2Ga3Si", "space_group": "Fmmm", "share_of_atoms": 0.12, "formation_energy_eV_per_atom": -0.617, "structure_is_from": "OQMD"}, {"formula": "Sr3P2", "space_group": "I-42d", "share_of_atoms": 0.1, "formation_energy_eV_per_atom": -1.271, "structure_is_from": "the Materials Project"}], "energy_above_that_mixture_meV_per_atom": 102}, "notes_on_the_results": {"notes": ["With a gap as narrow as this crystal's, r²SCAN+rVV10 can put the wrong valley lowest, as it does in Ge.", "Through its 2 P, Sr1 shares an edge with 1 Sr, and corners with 6 Sr (Sr–P–Sr 90 to 172°). Through its 3 P, Sr2 shares edges with 3 Sr, and corners with 6 Sr (Sr–P–Sr 89 to 172°). That count leaves out Ga and Si.", "The formation energy is relative to fcc Sr (ferromagnetic in r²SCAN+rVV10, unlike the real metal; the moments lower that metal by about 8 meV per Sr atom), α-Ga, diamond Si and black P (measured enthalpies usually start from red P or else from white P, which lies higher).", "No moments survive from a start with parallel spins.", "The band gap is indirect, from Γ to a point near k = (0.33, 0.45, −0.28). The least direct gap lies at Γ. Here k is in the reciprocal axes of the conventional cell.", "In r²SCAN+rVV10, a gap as narrow as this crystal's is often half the real one, or less."], "on_the_method": {"known_error": "On compounds with a large volume per atom in our tests, it missed measured formation enthalpies by 0.06 eV per atom and volumes by 1.7% on average. Its competing phases and elements may have used any of our builds. Put on one zero, their energies agreed within 0.13 meV per atom in nine of ten, but about one magnetic run in fifty ended in another state."}}, "run_times": {"relaxation_and_ground_state": ["The learned potential PET-MAD, first guess at the structure, which DFT may not use (10 atoms): 11 s on 4 vCPUs (Intel Xeon).", "r²SCAN+rVV10 single point, 3 runs (10 atoms): from 6 s (48 k-points, light settings) to 16 s (36 k-points, spin-polarised) on 4 vCPUs (AMD EPYC), summing to 32 s.", "r²SCAN+rVV10 single point (10 atoms, 144 k-points): 6 s on 16 vCPUs (AMD EPYC).", "r²SCAN+rVV10 relaxation (10 atoms, 60 k-points, 6 steps): 10 s on 16 vCPUs (AMD EPYC).", "r²SCAN+rVV10 single point with band energies, 2 runs (10 atoms, 90 k-points): 6 s (bands at 35 k-points) and 10 s (bands at 158 k-points) on 16 vCPUs (AMD EPYC).", "Together these used 11 vCPU-minutes."]}}